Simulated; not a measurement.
{"formula": "FeCo", "space_group": "Cm", "property": "magnetocrystalline anisotropy and orbital moments", "method": {"name": "r²SCAN with spin–orbit coupling, in the projected form, by second variation, summed by tetrahedra, without the spins' canting", "program": "dft", "known_error": "On 20 ferromagnetic metals in our tests, given their measured structures and orders, it had the measured easy direction for 16 and the anisotropy constant within a factor of two for 10, but another order can reverse its sign. r²SCAN has no unique form for spins that can tilt. On 60 random magnets with small cells, in the DFT code but with smearing, older PAW data and coarser k-meshes, the spin–orbit part in its multicollinear form, which we trust less, differed from the projected form's by a median of 21%, and had the other sign for 6."}, "notes": ["The anisotropy field is 2K/M, the magnetic hardness is √(K/μ₀M²), and the bound on the energy product is for a coercivity as large as that field.", "The anisotropy is for 0 K, and includes the dipolar energy. We haven't tested the orbital moments against measurements.", "An element's sites are numbered as they come in the structure.", "The remaining notes are on the crystal's structure and ground state.", "r²SCAN puts the magnetic metals Cr, Fe and Co too low in energy beside many of their compounds, so one that has been made can seem unstable, most of all where that element is among its competing phases.", "r²SCAN can give a metal moments that are too large, or that the real one lacks, and can choose the wrong order."], "structure": {"cell": {"a": 8.988, "b": 2.824, "c": 5.669, "beta": 108.3}, "sites": [["Fe", "2a", 0, 0, 0], ["Fe", "2a", -0.0009, 0, 0.5045], ["Fe", "2a", 0.3271, 0, 0.1661], ["Co", "2a", 0.3323, 0, 0.6687], ["Co", "2a", 0.6643, 0, 0.3362], ["Co", "2a", 0.6658, 0, 0.834]], "relaxed_in": "r²SCAN", "starting_structure": "a calculated one from the Alexandria database"}, "values": {"anisotropy_constant_MJ_per_m3": 0.31, "anisotropy_energy_meV_per_magnetic_atom": 0.022, "easy_axis": "b", "hard_axis": "[1 0 0.51]", "direction_is_clear_of_the_k_point_error": true, "anisotropy_field_T": 0.33, "magnetic_hardness_parameter": 0.26, "bound_on_the_energy_product_kJ_per_m3": 542, "spin_magnetisation_T": 2.4, "orbital_moments_μB": {"spins along b": {"Fe1": 0.053, "Fe2": 0.055, "Fe3": 0.056, "Co1": 0.076, "Co2": 0.072, "Co3": 0.071}, "spins along [−0.01 0 1]": {"Fe1": 0.053, "Fe2": 0.053, "Fe3": 0.055, "Co1": 0.073, "Co2": 0.071, "Co3": 0.071}}}, "measured": ["Measured on Fe0.5Co0.5 (alloy): magnetic anisotropy constant -0.0068 MJ/m³ (293 K, K1).", "Measured on Fe0.5Co0.5 (alloy): magnetic anisotropy constant -0.0068 MJ/m³ (293 K, K1; composition in %).", "Measured on FeCo (bcc, Im-3m): saturation magnetisation 2.45 T (300 K).", "Measured on FeCo (phase not stated): saturation magnetisation 2.4 T (Permendur, nominal 50% Co 50% Fe).", "Measured on FeCo (phase not stated): saturation magnetisation 2.4 T (approximate value, 50% Co)."], "ground_state": {"method": "r²SCAN", "program": "dft", "energy_above_hull_meV_per_atom": 69, "magnetic_order": "ferromagnetic"}, "notes_on_the_results": {"notes": ["Spin–orbit coupling is added to the collinear state by second variation. In r²SCAN the spin moments within atomic spheres are Fe1 2.97, Fe2 2.97, Fe3 2.92, Co1 2.01, Co2 1.98, Co3 1.99 μB. The magnetic atoms are taken to be those of Fe1, Fe2, Fe3, Co1, Co2 and Co3.", "The easiest direction is b. Spins along [−0.01 0 1] cost 0.0223 meV per magnetic atom more, and along [1 0 0.51], the hardest, 0.0409. The barrier between the first two is K = 0.314 MJ/m³, to within about 0.040 from the k-points and how they are summed.", "In meV per magnetic atom, the energy along [−0.01 0 1] less that along b is made of +0.0189 from spin–orbit coupling in second variation with smearing, +0.0027 from removing the smearing and +0.0007 from the dipolar fields between the atoms (without a sample's shape). Half the change in each element's spin–orbit energy is Fe +0.0111, Co +0.0074. That splits what two elements cause together equally between them, and would add up to the first part if second order were exact.", "Orbital moments are means over a site's atoms, projected on orthogonalised (Löwdin) atomic orbitals, in second variation, and positive where parallel to the atom's spin.", "The dipolar part is summed over the spin density of the run without spin–orbit coupling. It leaves out each atom's field on itself, taking an atom to be all the points that lie nearest to it.", "In its projected form, r²SCAN sees the spin density only along the direction that is being tested, so a tilt of the spins away from that direction has no exchange field. Symmetry lets the spins cant when they lie along some of these directions. The projected form leaves out the energy of that canting, which can exceed the whole anisotropy, and reverse its sign.", "The finest k-mesh has 5,400 points. The directions' energies are summed on it by tetrahedra, which have no smearing but converge more slowly with the k-mesh. The density, the spin and orbital moments and the elements' shares have a Gaussian smearing of 0.1 eV. The PAW data and the cutoff, of 561 eV, are the defaults of the DFT code.", "The remaining notes are on the crystal's structure and ground state.", "The crystal lies 69 meV per atom above another structure of this formula, a measured one (COD 9004229) in space group Pm-3m."]}, "run_times": {"this_property": ["r²SCAN single point (6 atoms, 675 k-points, spin-polarised): 36 s on 4 vCPUs (Intel Xeon).", "NumPy and SciPy, dipolar sum over the spin density: 2 s on 4 vCPUs (Intel Xeon).", "r²SCAN single point with force-theorem magnetic anisotropy, continued from the converged state (6 atoms, 675 k-points, 5,400-point k-mesh for the non-self-consistent bands, spin-polarised): 8.8 min on 4 vCPUs (Intel Xeon).", "Together these used 38 vCPU-minutes."]}}